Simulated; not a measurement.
{"formula": "Cd3BeO4", "space_group": "Pmn2_1", "property": "piezoelectric response", "method": {"name": "r²SCAN, from the Berry phases and stresses of strained cells, the Born charges and the vibrations at Γ, at 0 K", "program": "dft", "known_error": "In our tests of r²SCAN on three crystals like wurtzite, d₃₃ was 2 to 20% from the measured one, and a soft crystal's coefficients, or those whose electrons' and atoms' parts largely cancel, can be much further off."}, "notes": ["The coefficients are the independent ones of one domain, in Voigt's notation, with x along a and y in the plane of a and b. e is for a held strain, and d for a free crystal.", "The remaining notes are on the crystal's structure and ground state.", "The gap of an oxide of Zn, Cd, In or tetravalent Sn in r²SCAN is often half the real one."], "values": {"largest_longitudinal_e_C_per_m2": 1.25, "largest_longitudinal_d_pC_per_N": 15.5, "largest_shear_d_pC_per_N": 22.4, "size_of_hydrostatic_d_pC_per_N": 0.5, "largest_longitudinal_g_mV_m_per_N": 124, "largest_thickness_coupling_k2_percent": 8.0, "largest_shear_thickness_coupling_k2_percent": 17.0, "largest_clamped_film_e31f_C_per_m2": 1.36, "largest_harvesting_figure_GPa": 17.8, "e_C_per_m2": {"e15": 0.55, "e24": 0.55, "e31": 0.59, "e32": 0.65, "e33": -1.25}, "d_pC_per_N": {"d15": 17.1, "d24": 18.4, "d31": 7.7, "d32": 8.3, "d33": -15.5}, "elastic_constants_GPa": {"C11": 165, "C12": 110, "C13": 103, "C22": 176, "C23": 106, "C33": 189, "C44": 29.9, "C55": 32.5, "C66": 23.3}}, "structure": {"cell": {"a": 6.666, "b": 5.839, "c": 5.415}, "sites": [["Cd", "2a", 0, 0.1474, 0], ["Cd", "4b", 0.2449, 0.3259, 0.4961], ["Be", "2a", 0, 0.8228, 0.4931], ["O", "2a", 0, 0.0914, 0.5959], ["O", "2a", 0, 0.818, 0.1909], ["O", "4b", 0.2081, 0.6884, 0.5922]], "relaxed_in": "r²SCAN", "starting_structure": "a calculated one from the Alexandria database"}, "ground_state": {"method": "r²SCAN", "program": "dft", "energy_above_hull_meV_per_atom": 107, "magnetic_order": "none"}, "notes_on_the_results": {"notes": ["The longitudinal e is largest in size along c, at −1.25 C/m². Of that, +0.64 comes from the electrons with the atoms held, and −1.89 from the atoms' shifts, to which the vibration at 293 cm⁻¹ (71% O and 20% Cd, by kinetic energy) gives −1.40.", "A plate's most nearly longitudinal thickness vibration has a coupling k² of up to 8.0%, with the plate's normal along c. Along it, the static permittivity with the cell held is 10.8, and the stiffness against stretching is 189 GPa. A shear thickness vibration's k² is up to 17.0%, with the normal along (x, y, z) = (0.31, 0.45, 0.84). Its motion is along (x, y, z) = (0.46, 0.75, −0.48), with an e of 0.82 C/m² in size and a stiffness at zero field of 35.0 GPa. The static permittivity along that normal is 10.6.", "In a film that its substrate holds in the plane, the transverse coefficient e₃₁,f, which is the charge on its faces for a stretch in the plane, is up to 1.36 C/m² in size, with the film's normal along c. With that normal, e₃₁,f is +1.36 C/m² for a stretch along (x, y, z) = (0.00, 1.00, 0.00), against +1.27 for one across that. Of the +1.36, −0.69 comes from the electrons with the atoms held, and +2.05 from the atoms' shifts, to which the vibration at 293 cm⁻¹ (71% O and 20% Cd, by kinetic energy) gives +1.60. The harvesting figure e₃₁,f²/ε is up to 17.8 GPa, with the normal along c, where the film's relative permittivity is 11.7.", "In size, the largest longitudinal d is 15.5 pC/N, along c. The largest voltage coefficient g of a plate with electrodes on its faces, which is d over the free crystal's permittivity, both along its normal, is 124 mV m/N, along c. The largest shear coefficient of any cut is 22.4 pC/N in size, with the field along (x, y, z) = (0.00, 0.51, 0.86), and the shear in a plane that contains the field. The hydrostatic coefficient, which is the polarisation that an equal pressure on all sides gives, is 0.5 pC/N in size. For a field along the polar axis, in whichever sense gives the larger result, the least of the three principal strain coefficients is −8.3 pC/N."]}, "run_times": {"this_property": ["r²SCAN DFPT Γ-point phonons, permittivity and Born charges with their ground state (16 atoms, 120 k-points, 448-point k-mesh for the density and further k-points of its own for the field's response): 3.1 min on 16 vCPUs (AMD EPYC).", "r²SCAN single point with Berry-phase polarisation, 7 runs (16 atoms, 504 k-points): 61 s to 1.9 min each on 16 vCPUs (AMD EPYC), summing to 11 min.", "Together these used 3.6 vCPU-hours."]}}